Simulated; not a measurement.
{"formula": "TaON", "space_group": "C2/m", "property": "point defect", "of": {"defect": "interstitial O"}, "method": {"name": "HSE06 supercell at one k-point, with the atoms held where r²SCAN left them after a search in PBEsol, and corrected for its size", "program": "VASP 6.6.1, with our DFT code for the band gap and the permittivities, and pydefect 0.10.1 for the correction", "known_error": "This sort of defect wasn't checked systematically, but donors' levels deeper than 0.1 eV were 0.3 eV from measured ones on average, and anion vacancies' 0.5 eV."}, "notes": ["Charges from +2 to −2 were calculated, in a supercell of 72 atoms whose images lie 9.7 Å apart. There, at one mean-value k-point, away from Γ, VASP relaxed 22 defect structures with PBEsol, and then, with r²SCAN, the best at each charge that the defect held. A relaxation stops, often at its first step in the second functional, once it is predicted to gain under 4 meV more in the first or 8 meV in the second, and that gain is counted. One that runs out of steps may have up to 50 meV left. The size correction (after Kumagai and Oba) uses a static permittivity of 31 to 41 by axis.", "Only its likeliest places were calculated, so a lower one may have been missed. Only the nearest neighbours are listed, so longer bonds may be left out.", "In such a compound of Ta, HSE06's gap may be too wide as well as too narrow, and the levels' depths err with it.", "The remaining notes are on the crystal's structure and ground state.", "A real form can lie above another if it is made at high pressure or temperature. DFT can also misrank two forms, as r²SCAN puts rutile above anatase, and hcp Co above bcc.", "The gap in r²SCAN is typically 20 to 30% too narrow, by our tests."], "structure": {"cell": {"a": 13.063, "b": 3.857, "c": 6.722, "beta": 107.68}, "sites": [["Ta", "4i", 0.1023, 0, 0.2078], ["Ta", "4i", 0.1885, 0, 0.8049], ["O", "4i", 0.1403, 0, 0.5065], ["O", "4i", 0.3649, 0, 0.7892], ["N", "4i", 0.0543, 0, 0.863], ["N", "4i", 0.2586, 0, 0.1476]], "relaxed_in": "r²SCAN", "starting_structure": "a measured one from the Crystallography Open Database"}, "values": {"host_band_gap_eV": 3.38, "stable_charges": [2, 0, -2], "transition_levels": [{"charges": "+2/0", "above_valence_band_eV": 1.65, "below_conduction_band_eV": 1.72}, {"charges": "0/-2", "above_valence_band_eV": 3.18, "below_conduction_band_eV": 0.19}]}, "ground_state": {"method": "r²SCAN", "program": "our DFT code", "energy_above_hull_meV_per_atom": 42, "magnetic_order": "none"}, "notes_on_the_results": {"notes": ["VASP then ran HSE06 on five of the defect's structures and on the perfect cell, with the atoms held. Those are the states that were stable in r²SCAN or might become so, and the hybrid hasn't tested any other charge. The valence-band top is the perfect cell's highest level, moved by r²SCAN's step from its k-point to the true top, and the gap of 3.4 eV is HSE06's by our DFT code. These values leave out spin–orbit coupling, which hardly changes the ground state's gap.", "As the Fermi level rises through the gap, the defect's charge goes from +2 to 0, then −2. (+2/0) lies 1.65 eV above the valence-band top and 1.72 eV below the conduction-band bottom. It takes more than one electron at once (negative U), and there the charge +1 lies 0.23 eV higher. (0/−2) lies 3.18 eV above the valence-band top and 0.19 eV below the conduction-band bottom. It takes more than one electron at once (negative U), and there the charge −1 lies 1.75 eV higher.", "Counting from the valence-band top, the study from r²SCAN's energies, in the same gap, has (+2/0) at 1.56 eV; (0/−2) at 3.02 eV.", "At a charge of −2, it has 2 Ta at 1.95 to 2.09 Å and 1 N at 2.32 Å. At a charge of 0, it has 3 Ta at 1.95 to 2.29 Å, and one N atom has moved 2.7 Å away from it. At a charge of +2, it has 3 Ta at 1.98 to 2.22 Å, and one N atom has moved 3.0 Å away from it.", "That near the conduction-band bottom, and at so high a charge, (0/−2) may not lie in the gap at all, given the error of the correction for the cell's size. At charges of 0 and −2, eight of the structures began with this O exchanged with a nearby N, or sharing its site. Low-lying results were relaxed at neighbouring charges too. The promising ones were relaxed with r²SCAN too, and were to count only where they lay over 0.05 eV below the best other structure. In VASP's runs with r²SCAN, those led to a lower structure than the rest of the search did, by 1.18 eV at 0. Only those structures led to a state that holds a charge of +2 or +1. At +2, +1 and 0 this O has taken the place of one N, and lies 0.02 to 0.13 Å from that site. So the defect is there really O on N's site, with an interstitial N 2.68 to 2.85 Å away. At +2 that N has 1 N at 1.25 Å. At +1 that N is bonded to one of the host's N, at 1.36 Å. At 0 that N is bonded to one of the host's N, at 1.49 Å. No barrier between the forms was calculated, so a higher one may persist, with other levels. Not every stable charge has that form, and a level between two forms holds only in equilibrium, since the atoms have to change places. Once this O has the site of one N, and that atom lies about 3.2 Å away or more, the two are taken as separate defects, and aren't counted here. Those may together cost less.", "The remaining notes are on the crystal's structure and ground state.", "The crystal lies 42 meV per atom above another structure of this formula, a measured one (COD 1525454) in space group P2_1/c."]}, "run_times": {"this_property": ["Our DFT code, r²SCAN single point (12 atoms, 72 k-points): 8 s on 4 vCPUs (AMD EPYC).", "Our DFT code, HSE06 single point with band energies (12 atoms, 72 k-points, bands at 7 k-points): 78 s on 16 vCPUs (AMD EPYC).", "Our DFT code, r²SCAN single point with band energies (12 atoms, 135 k-points, bands at 4 k-points): 10 s on 4 vCPUs (AMD EPYC).", "Our DFT code, r²SCAN DFPT Γ-point phonons, permittivity and Born charges with their ground state (12 atoms, 96 k-points, further k-points of its own for the field's response): 35 s on 16 vCPUs (AMD EPYC).", "pydefect, finite-size charge corrections, 18 runs: 2 to 4 s each on 4 vCPUs, summing to 54 s.", "Its runs, timed or not, include those on the perfect crystal, and the semilocal search for the defect's structures."]}}